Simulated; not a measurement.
{"formula": "Ni6ZnP", "space_group": "R-3m", "property": "relaxed structure and formation energy", "method": {"name": "r²SCAN", "program": "dft", "known_error": "On magnetic metals in our tests, it missed measured formation enthalpies by 0.08 eV per atom and volumes by 2% on average. Its competing phases and elements may have used any of our builds. Put on one zero, their energies agreed within 0.13 meV per atom in nine of ten, but about one magnetic run in fifty ended in another state."}, "notes": ["A learned potential took the relaxation's first steps, and DFT finished it. No distortion of lower symmetry was looked for, except any that an order of spins or orbitals brings, so the crystal may be unstable against one.", "The hull is built from a list of measured and predicted phases of these elements, in the same method. Most of those were relaxed by a learned potential and then loosely by DFT, which in a few left the potential's cell as it was.", "In our tests the cohesive energies of 22 transition metals missed by 0.4 eV per atom on average, and a compound carries its elements' errors in proportion.", "The states at the Fermi level are averaged over about 0.1 eV.", "A label such as Ni1 counts that element's sites, in the structure's order.", "The formation energy is relative to ferromagnetic fcc Ni, hcp Zn and black P (measured enthalpies usually start from red P or else from white P, which lies higher).", "Our list of phases has no other structure of this formula, so none was compared."], "caution": "Some of these results are doubtful; see the notes after them.", "structure": {"cell": {"a": 3.937, "c": 19.266}, "sites": [["Ni", "6c", 0, 0, 0.1326], ["Ni", "6c", 0, 0, 0.261], ["Ni", "6c", 0, 0, 0.3887], ["Zn", "3a", 0, 0, 0], ["P", "3b", 0, 0, 0.5]], "relaxed_in": "r²SCAN", "before_relaxation": {"source": "a calculated one from the Alexandria database", "space_group": "R-3m", "cell": {"a": 3.984, "c": 19.463}, "sites": [["Ni", "6c", 0, 0, 0.1327], ["Ni", "6c", 0, 0, 0.2604], ["Ni", "6c", 0, 0, 0.3885], ["Zn", "3a", 0, 0, 0], ["P", "3b", 0, 0, 0.5]]}}, "values": {"formation_energy_eV_per_atom": -0.195, "energy_above_hull_meV_per_atom": 95, "cohesive_energy_eV_per_atom": 4.29, "band_gap_eV": 0.0, "states_at_fermi_level_per_eV_per_atom": 0.73, "unenhanced_sommerfeld_coefficient_mJ_per_K2_per_mol_of_atoms": 1.72, "density_g_per_cm3": 8.64, "volume_Å3_per_atom": 10.78, "magnetic_order": "antiferromagnetic", "kind_of_order_is_decided_in_this_method": false, "net_moment_μB_per_formula_unit": 0.0, "dimensions_of_bonding": 3, "is_polar": false, "nearest_neighbours_Å": {"Ni–P": 2.14, "Ni–Ni": 2.3, "Ni–Zn": 2.51}, "neighbours": {"Ni1": "3 P at 2.37 Å, 10 Ni at 2.47 to 2.72 Å and 1 Zn at 2.55 Å", "Ni2": "8 Ni at 2.30 to 2.55 Å and 3 Zn at 2.67 Å", "Ni3": "1 P at 2.14 Å, 7 Ni (3 at 2.30, 1 at 2.46 and 3 at 2.72 Å) and 3 Zn at 2.51 Å", "Zn": "14 Ni (6 at 2.51, 2 at 2.55 and 6 at 2.67 Å)", "P": "8 Ni (2 at 2.14 and 6 at 2.37 Å) [PNi₈ cube]"}, "shortest_distances_of_other_pairs_Å": {"Zn–Zn": 3.94}, "lowest_mixture_of_other_formulas": [{"formula": "Ni10ZnP3", "space_group": "P-3m1", "share_of_atoms": 0.583, "formation_energy_eV_per_atom": -0.425, "structure_is_from": "the Materials Project"}, {"formula": "Ni", "share_of_atoms": 0.25}, {"formula": "NiZn", "space_group": "P4/mmm", "share_of_atoms": 0.167, "formation_energy_eV_per_atom": -0.254, "structure_is_from": "the Materials Project"}], "energy_above_that_mixture_meV_per_atom": 95}, "notes_on_the_results": {"notes": ["Through its 3 P, Ni1 shares edges with 3 Ni, and corners with 15 Ni (Ni–P–Ni 74 to 180°). Through its 1 P, Ni3 shares corners with 7 Ni (Ni–P–Ni 74 to 180°). That count leaves out Zn.", "The magnetic order is undecided, since the lowest states are too close to rank with confidence. Only some starts reach its moments, and DFT often gives such a metal moments that the real one lacks, so this one's may not be real."]}, "run_times": {"relaxation_and_ground_state": ["The learned potential PET-OMat, first guess at the structure, which DFT may not use (8 atoms): 8 s on 4 vCPUs (Intel Xeon).", "r²SCAN single point, 16 runs: from 7 s (8 atoms, 392 k-points, light settings) to 27 s (8 atoms, 392 k-points, spin-polarised, light settings) on 4 vCPUs, summing to 4.2 min.", "r²SCAN single point, 9 runs (spin-polarised): from 12 s (8 atoms, 1,323 k-points) to 32 s (16 atoms, 196 k-points, light settings) on 16 vCPUs, summing to 2.6 min.", "r²SCAN relaxation, 2 runs (8 atoms, 500 k-points): 18 s (6 steps) and 20 s (8 steps) on 4 vCPUs (AMD EPYC).", "r²SCAN relaxation (8 atoms, 1,323 k-points, spin-polarised, 5 steps): 17 s on 16 vCPUs (AMD EPYC).", "r²SCAN single point with band energies (8 atoms, 1,323 k-points, bands at 266 k-points, spin-polarised): 23 s on 16 vCPUs (AMD EPYC).", "Together these used 72 vCPU-minutes."]}}